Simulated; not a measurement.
{"film": "amorphous ZrO₂", "guest": "Ta", "method": "Plane-wave PAW DFT in our DFT code, at Γ, in fixed periodic cells with one added atom of the guest. Many starts were proposed by a learned potential, and r²SCAN found every structure here, with a cutoff of 330 eV, coarse grids and a held total spin. Energies are single points at those structures, with a free spin and the program's search for lower electronic states, in r²SCAN, r²SCAN+rVV10 and PBEsol at 570 eV, and in HSE06 and DD-PBE0 at 510 eV. (The cutoffs are smooth, and the program's warnings quote their upper ends, 10% higher.) Another method may prefer another site, spin or path than r²SCAN's. DD-PBE0 is PBE0 with 1/ε∞ of exact exchange, here 0.22. A full shell with a wide gap was tested for a magnetic state only in r²SCAN. There is no spin–orbit coupling, and no thermal or zero-point term. A cell's highest filled and lowest empty Kohn–Sham levels are given where they lie at the guest, shifted for its images, which can put them outside the gap.", "cells": "The film is modelled by 6 periodic cells, with no surface, which were chosen from 12 for a low energy and a wide gap. First the learned potential PET-MAD-S 1.6 quenched them from the melt at a median rate of about 70 K/ps, with springs to keep hot anions from pairing. r²SCAN, in an earlier build of our DFT code, then aged each by keeping whichever of over 100 local disturbances lowered it, and r²SCAN+rVV10 relaxed it to zero stress. This record uses 3 of them.", "check_against_measurements": "We found no measured energy of solution or charge level to check these against. Ten ions' bonds in silica, two silicate glasses and As₂Se₃ were a mean of 3.7% from those in X-ray absorption, and mostly too long, which missed our mark of 3%. The measured ions have compensating charges nearby, which these lack, and six are in a glass of another composition.", "known_errors": "Cells scatter by a median 0.14 eV, and in 10 trials another seed's first search moved the stablest energy by a mean of 0.15 eV (each about 6% of a typical one), and at worst by 0.65 eV. In cells four times as large, 9 energies at charge +1 moved by a mean of 0.02 eV (about 1%), 16 at +2 by 0.10 eV (2%), and 10 at higher charges by 0.25 eV (5%), and at worst by 0.53 eV. About a tenth of charged sites have a potential that is centred away from the guest, and can be further off. VASP's r²SCAN, at the same structures, differed from 21 energies of solution by a mean of 0.04 eV (1.5%). A search twice as hard found a site over 0.1 eV lower for 16 of 81 charges, and ended that much higher for 3. Real films have rarer and deeper sites, and other defects, than a few small cells do, and their density may differ.", "film_alone": {"atoms_in_a_cell": {"O": 72, "Zr": 36}, "density_g_per_cm3": 5.51, "r²SCAN_permittivity_at_Γ_as_a_median_of_three_cells": {"static": 21.48, "optical": 4.61}, "gap_at_Γ_eV": {"r²SCAN": 4.1, "r²SCAN+rVV10": 4.09, "PBEsol": 3.59, "HSE06": 5.17, "DD-PBE0": 5.66}}, "definitions": "An energy of solution is that of moving one atom from its own crystal (bcc Ta, relaxed in each semilocal method on a dense mesh), or from the vacuum, to the lowest site found in a cell. Any electrons go to or from the middle of that method's gap. A real contact sets another Fermi level, and each eV higher adds the charge × 1 eV, so a negative energy needn't mean that the metal dissolves. A charge is the whole cell's, and needn't be the guest's oxidation state. Its images are corrected by Kumagai and Oba's scheme. Charges from 0 to +5 were tried. A learned potential relaxed over 100 starts in a cell, in its voids and its bonds, and at each charge r²SCAN relaxed the lowest few and some others. In cell 1 r²SCAN also started from low sites found there for Au, Mo and Ru. In cell 2 r²SCAN also started from low sites found there for Mo, Au and Rh. In cell 3 r²SCAN also started from low sites found there for W, Ni and Sn. The guest replaces no atom, so a slow reaction with the film could end lower. A charge has values only if r²SCAN leaves no loose electron, hole or spin in the film in at least half of the cells, though the film's own bonds may take up or give a pair of electrons. A level under 0 or over the gap lies in a band. Two of the film's atoms count as bonded up to 0.33 Å over their covalent radii's sum, unless both are Si, Ge, B or P and they share two or more N, O or C neighbours. A bond is listed as broken or made only if their distance also changes by over 0.5 Å, and a metal's contacts with metals, Si or Ge aren't listed.", "stablest_charge_at_mid-gap": {"r²SCAN": "+5", "r²SCAN+rVV10": "+5", "PBEsol": "+5", "HSE06": "+5", "DD-PBE0": "+5"}, "its_mean_energy_of_solution_eV": {"from_its_crystal": {"r²SCAN": -3.99, "r²SCAN+rVV10": -4.16, "PBEsol": -3.79}, "from_the_free_atom": {"r²SCAN": -11.91, "r²SCAN+rVV10": -12.46, "PBEsol": -12.73, "HSE06": -12.37, "DD-PBE0": -12.27}}, "references'_moments_μB": {"the_free_atom": 3.0}, "mean_charge_levels_over_the_valence_edge_eV": {"r²SCAN": {"+5/+4": 2.74, "+4/+3": 2.9, "+3/+1": 3.28}, "r²SCAN+rVV10": {"+5/+4": 2.73, "+4/+3": 2.88, "+3/+1": 3.27}, "PBEsol": {"+5/+4": 2.51, "+4/+3": 2.55, "+3/+1": 2.9}, "HSE06": {"+5/+4": 3.39, "+4/+3": 3.71, "+3/+1": 4.04}, "DD-PBE0": {"+5/+4": 3.62, "+4/+3": 3.91, "+3/+1": 4.25}}, "methods_agree_on": {"the_stablest_charge": true, "the_sign_from_its_crystal": true, "the_sign_from_the_free_atom": true}, "by_charge": {"+2": {"mean_from_its_crystal_eV": {"r²SCAN": -1.13, "r²SCAN+rVV10": -1.33, "PBEsol": -1.12}, "mean_from_the_free_atom_eV": {"r²SCAN": -9.05, "r²SCAN+rVV10": -9.63, "PBEsol": -10.05, "HSE06": -8.87, "DD-PBE0": -8.86}, "r²SCAN_lowest_sites": {"cell 1": {"from_its_crystal_eV": -0.57, "charge_correction_in_that_eV": 0.38, "film's_bonds_changed": {"broken": {"Zr–O": 1}, "made": {"Zr–O": 1}}, "guest's_Bader_charge_e": 2.01, "cell's_moment_μB": 1.0, "guest's_Hirshfeld_moment_μB": 0.52, "highest_filled_level": {"over_the_film's_valence_edge_eV": 2.47, "share_on_the_guest": 0.31}, "atoms_within_3.6_Å_of_the_guest_xyz": "O 0.08 2.01 0.22; O -0.20 -1.66 -1.39; O -0.68 -1.78 1.05; O -2.09 0.48 0.45; O 1.91 -1.04 0.28; O 1.28 0.46 -1.88; O 0.07 0.27 2.31; Zr -0.56 -0.34 -2.96; Zr -1.95 -0.24 2.37; Zr 1.89 2.13 1.23; Zr -0.57 2.67 -1.58; Zr 1.24 -2.93 -0.52; Zr 3.16 -0.39 -1.29; Zr -2.13 -2.70 -0.31; O -2.96 -1.11 -1.44; O 3.27 1.44 -0.27"}, "cell 2": {"from_its_crystal_eV": -1.56, "charge_correction_in_that_eV": 0.4, "film's_bonds_changed": {"broken": {"Zr–O": 10}, "made": {"Zr–O": 9}}, "neighbours_Å": "O 1.95, O 2.00, O 2.00, O 2.10, O 2.10, O 2.25", "guest's_Bader_charge_e": 2.48, "cell's_moment_μB": 1.0}, "cell 3": {"charge_correction_in_that_eV": 0.18, "film's_bonds_changed": {"broken": {"Zr–O": 12}, "made": {"Zr–O": 11}}, "guest's_Bader_charge_e": 2.15, "cell's_moment_μB": 1.0, "guest's_Hirshfeld_moment_μB": 0.44, "highest_filled_level": {"over_the_film's_valence_edge_eV": 2.82, "share_on_the_guest": 0.29}}}}, "+3": {"mean_from_its_crystal_eV": {"r²SCAN": -2.45, "r²SCAN+rVV10": -2.63, "PBEsol": -2.33}, "mean_from_the_free_atom_eV": {"r²SCAN": -10.37, "r²SCAN+rVV10": -10.93, "PBEsol": -11.26, "HSE06": -10.44, "DD-PBE0": -10.4}, "r²SCAN_lowest_sites": {"cell 1": {"from_its_crystal_eV": -1.64, "charge_correction_in_that_eV": 0.8, "film's_bonds_changed": {"broken": {"Zr–O": 1}}, "neighbours_Å": "O 1.90, O 2.00, O 2.04, O 2.05, O 2.19, O 2.63", "guest's_Bader_charge_e": 2.33, "cell's_moment_μB": 0, "highest_filled_level": {"over_the_film's_valence_edge_eV": 2.26, "share_on_the_guest": 0.36}}, "cell 2": {"from_its_crystal_eV": -3.28, "charge_correction_in_that_eV": 0.68, "film's_bonds_changed": {"broken": {"Zr–O": 10}, "made": {"Zr–O": 9}}, "neighbours_Å": "O 1.95, O 1.99, O 2.00, O 2.10, O 2.11, O 2.26", "guest's_Bader_charge_e": 2.48, "cell's_moment_μB": 0}, "cell 3": {"charge_correction_in_that_eV": 0.6, "film's_bonds_changed": {"broken": {"Zr–O": 7}, "made": {"Zr–O": 6}}, "guest's_Bader_charge_e": 2.55, "cell's_moment_μB": 0, "highest_filled_level": {"over_the_film's_valence_edge_eV": 2.64, "share_on_the_guest": 0.28}}}}, "+4": {"mean_from_its_crystal_eV": {"r²SCAN": -3.3, "r²SCAN+rVV10": -3.47, "PBEsol": -3.08}, "mean_from_the_free_atom_eV": {"r²SCAN": -11.22, "r²SCAN+rVV10": -11.77, "PBEsol": -12.01, "HSE06": -11.57, "DD-PBE0": -11.48}, "r²SCAN_lowest_sites": {"cell 1": {"from_its_crystal_eV": -2.44, "charge_correction_in_that_eV": 1.23, "film's_bonds_changed": {"broken": {"Zr–O": 6}, "made": {"Zr–O": 4}}, "neighbours_Å": "O 1.94, O 2.05, O 2.09, O 2.09, O 2.15, O 2.26, O 2.27", "guest's_Bader_charge_e": 2.66, "cell's_moment_μB": 1.0, "guest's_Hirshfeld_moment_μB": 0.47, "highest_filled_level": {"over_the_film's_valence_edge_eV": 1.78, "share_on_the_guest": 0.38}, "lowest_empty_level": {"over_the_film's_valence_edge_eV": 3.07, "share_on_the_guest": 0.31}}, "cell 2": {"from_its_crystal_eV": -4.15, "charge_correction_in_that_eV": 1.15, "film's_bonds_changed": {"broken": {"Zr–O": 10}, "made": {"Zr–O": 9}}, "neighbours_Å": "O 1.92, O 1.95, O 2.00, O 2.05, O 2.12, O 2.30", "guest's_Bader_charge_e": 2.71, "cell's_moment_μB": 1.0, "guest's_Hirshfeld_moment_μB": 0.4, "highest_filled_level": {"over_the_film's_valence_edge_eV": 2.16, "share_on_the_guest": 0.33}}, "cell 3": {"charge_correction_in_that_eV": 1.0, "film's_bonds_changed": {"broken": {"Zr–O": 26}, "made": {"Zr–O": 23}}, "neighbours_Å": "O 1.95, O 1.98, O 2.00, O 2.10, O 2.12, O 2.32, O 2.67", "guest's_Bader_charge_e": 2.62, "cell's_moment_μB": 1.0, "guest's_Hirshfeld_moment_μB": 0.49, "highest_filled_level": {"over_the_film's_valence_edge_eV": 1.98, "share_on_the_guest": 0.4}}}}, "+5": {"mean_from_its_crystal_eV": {"r²SCAN": -3.99, "r²SCAN+rVV10": -4.16, "PBEsol": -3.79}, "mean_from_the_free_atom_eV": {"r²SCAN": -11.91, "r²SCAN+rVV10": -12.46, "PBEsol": -12.73, "HSE06": -12.37, "DD-PBE0": -12.27}, "r²SCAN_lowest_sites": {"cell 1": {"from_its_crystal_eV": -3.45, "charge_correction_in_that_eV": 1.82, "film's_bonds_changed": {"broken": {"Zr–O": 7}, "made": {"Zr–O": 7}}, "neighbours_Å": "O 1.91, O 1.97, O 2.01, O 2.02, O 2.05, O 2.05", "guest's_Bader_charge_e": 2.99, "cell's_moment_μB": 0, "atoms_within_3.6_Å_of_the_guest_xyz": "O 1.75 0.45 -0.64; O 0.38 1.33 1.41; O -0.49 0.65 -1.84; O -0.25 -1.76 -0.95; O -1.96 0.34 0.48; O 0.80 -1.29 1.38; Zr -0.85 -1.19 -2.84; Zr 1.18 -3.02 -0.14; Zr 1.67 0.12 2.85; Zr -1.59 1.47 2.50; Zr 1.68 1.03 -2.69; Zr 2.40 2.47 0.25; O -2.38 -2.24 1.37"}, "cell 2": {"from_its_crystal_eV": -4.83, "charge_correction_in_that_eV": 1.74, "film's_bonds_changed": {"broken": {"Zr–O": 5}, "made": {"Zr–O": 5}}, "neighbours_Å": "O 1.87, O 1.89, O 2.00, O 2.06, O 2.12, O 2.15", "guest's_Bader_charge_e": 3.02, "cell's_moment_μB": 0}}}}, "charges_with_no_value": {"0": "In r²SCAN an electron lies in the film, away from the guest, in most or all of the cells."}, "doubts": ["Some of these results are doubtful; see the notes after them."], "notes_on_the_results": {"doubts": ["At charge +1 in cell 3, in r²SCAN, r²SCAN+rVV10, PBEsol, HSE06 and DD-PBE0, an electron lies in the film, away from the guest.", "At charge +1 in cell 3, the state in r²SCAN, r²SCAN+rVV10, PBEsol, HSE06 and DD-PBE0 has a moment of about 0 μB, but the structure was found with 2.", "At charge +1 in cell 3, the program questions the state or energy in r²SCAN, r²SCAN+rVV10 and PBEsol (unconfirmed_state).", "At charge +2 in cell 2, in r²SCAN, r²SCAN+rVV10, PBEsol, HSE06 and DD-PBE0, an electron lies in the film, away from the guest.", "At charge +3 in cell 2, the charge may only just stay at the guest, as it didn't in the search's first look, which can have been at another site.", "At charge +4 in cell 2, the charge may only just stay at the guest, as it didn't in the search's first look, which can have been at another site."]}, "run_times": ["the guest's starting places, by geometry alone, 3 runs: 5 to 6 s each on 4 vCPUs (AMD EPYC 9755).", "relaxations with a learned potential, and not DFT, 36 runs (109 atoms): 5 to 23 s each on one shared H100.", "relaxations at each charge, in r²SCAN at the searches' cutoff, in our DFT code, 3 runs (109 atoms): 161 to 227 s each on one H100.", "relaxations at each charge, in r²SCAN at the searches' cutoff, in our DFT code, 18 runs (109 atoms): 247 to 4,385 s each on 4 vCPUs (AMD EPYC 9755).", "single points in r²SCAN, then r²SCAN+rVV10, then PBEsol, with the search for lower states, in our DFT code, 18 runs (108 to 109 atoms): 92 to 997 s each on 8 vCPUs (AMD EPYC, AMD EPYC 9755).", "single points in HSE06, then DD-PBE0, with the search for lower states, in our DFT code, 3 runs (108 atoms): 14 to 18 s each on one H200.", "relaxations of the film with the guest taken out, in r²SCAN at the searches' cutoff, in our DFT code, 8 runs (108 atoms): 196 to 622 s each on 4 vCPUs (AMD EPYC 9755).", "single points in r²SCAN, with the search for lower states, in our DFT code, 8 runs (108 atoms): 87 to 558 s each on 8 vCPUs (AMD EPYC 9755).", "single points in HSE06, then DD-PBE0, with the search for lower states, in our DFT code, 12 runs (109 atoms): 17 to 59 s each on one H100.", "single points in HSE06, then DD-PBE0, with the search for lower states, in our DFT code, 3 runs (109 atoms): 841 to 1,473 s each on 16 vCPUs (AMD EPYC 9755).", "the free atom in r²SCAN, in our DFT code (1 atoms): 185 s on 8 vCPUs (Intel Xeon).", "the free atom in r²SCAN+rVV10, in our DFT code (1 atoms): 312 s on 8 vCPUs (Intel Xeon).", "the free atom in PBEsol, in our DFT code (1 atoms): 91 s on 8 vCPUs (AMD EPYC).", "the free atom in HSE06, in our DFT code (1 atoms): 146 s on 8 vCPUs (AMD EPYC).", "the free atom in DD-PBE0, in our DFT code (1 atoms): 135 s on 8 vCPUs (AMD EPYC 9755).", "the guest's own crystal, relaxed in r²SCAN, in our DFT code (1 atoms): 25 s on 8 vCPUs (Intel Xeon).", "the guest's own crystal, relaxed in r²SCAN+rVV10, in our DFT code (1 atoms): 25 s on 8 vCPUs (Intel Xeon).", "the guest's own crystal, relaxed in PBEsol, in our DFT code (1 atoms): 19 s on 8 vCPUs (AMD EPYC)."]}